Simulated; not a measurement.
{"formula": "Hf3C2N", "space_group": "Immm", "property": "Bader charges", "method": {"name": "r²SCAN, with Bader's analysis of the density", "program": "our DFT code", "known_error": "In our tests on over 100 crystals, our DFT code's and VASP's mean charges of an element differed by 0.01 e in the median, and by about 0.3 e at most, in perchlorates, where our DFT code's match a calculation with all the electrons."}, "notes": ["A Bader charge is not an oxidation state: in a salt it's usually smaller, and in an alloy it also counts how the atoms share the space.", "Our own script averages the atoms' charges, and gives any maximum of the density on a bond between two like atoms of a non-metal or metalloid to those atoms.", "Electrons between the atoms, as in an electride, count as an atom's unless the density has a maximum there.", "The values leave out spin–orbit coupling."], "values": {"mean_charges_e": {"Hf": 2.09, "C": -2.17, "N": -1.92}, "mean_basin_volumes_Å3": {"Hf": 11.0, "C": 13.8, "N": 12.6}}, "structure": {"cell": {"a": 3.257, "b": 4.599, "c": 9.773}, "sites": [["Hf", "2a", 0, 0, 0], ["Hf", "4i", 0, 0, 0.3316], ["C", "4j", 0.5, 0, 0.167], ["N", "2d", 0.5, 0, 0.5]], "relaxed_in": "r²SCAN", "starting_structure": "a calculated one from the Alexandria database"}, "ground_state": {"method": "r²SCAN", "program": "our DFT code", "energy_above_hull_meV_per_atom": 0, "magnetic_order": "none"}, "run_times": {"this_property": ["Our DFT code, r²SCAN single point with Bader charges (6 atoms, 1,125 k-points): 22 s on 4 vCPUs (AMD EPYC)."]}}